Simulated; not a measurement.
{"formula": "Ti2VGe2", "space_group": "P4/mbm", "property": "magnetic moments under pressure", "method": {"name": "r²SCAN, from cells of slightly less and more volume with the shape and atoms relaxed, at 0 K", "program": "dft", "known_error": "In our tests of r²SCAN on three strongly magnetic metals, the net moment's fall with pressure was within 12% of the measured one in two of them, but three times too small in YFe₂, and in 29 crystals whose d ln m/d ln V was 1 or more, another meta-GGA found no magnetic order in half, and typically differed by a factor of two in the rest."}, "notes": ["The remaining notes are on the crystal's structure and ground state.", "r²SCAN can give a metal moments that are too large, or that the real one lacks, and can choose the wrong order."], "structure": {"cell": {"a": 6.589, "c": 3.55}, "sites": [["Ti", "4g", 0.169, 0.669, 0], ["V", "2b", 0, 0, 0.5], ["Ge", "4h", 0.3652, 0.8652, 0.5]], "relaxed_in": "r²SCAN", "starting_structure": "a calculated one from the Alexandria database"}, "values": {"log_moment_slope_with_log_volume": 5.16, "hydrostatic_bulk_modulus_GPa": 138}, "ground_state": {"method": "r²SCAN", "program": "dft", "energy_above_hull_meV_per_atom": 71, "magnetic_order": "antiferromagnetic"}, "notes_on_the_results": {"notes": ["With 2% less and more volume (steps of 0.02 in ln V), and the shape and atoms relaxed, in the same magnetic order, the pressure changes by +2.88 and −2.63 GPa, which is a bulk modulus of 138 GPa. Each 1% of volume changes a by 0.30% and c by 0.40%.", "The integral of the spin density's size, which is 0.31 μB per atom, changes by −10.44% when squeezed and by +10.19% when stretched, so d ln m/d ln V is 5.16."]}, "run_times": {"this_property": ["r²SCAN relaxation in a fixed cell, 6 runs (20 atoms, 320 k-points, spin-polarised): from 58 s to 1.9 min (both of those: 3 steps) on 16 vCPUs, summing to 8.6 min."]}}